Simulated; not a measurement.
{"formula": "CoZrF6", "space_group": "R-3m", "property": "electronic permittivity and Born charges", "method": {"name": "HSE06 perturbation theory, with the ions held, on the structure from r²SCAN+U (U = 2.3 eV on Co), in its magnetic order and averaged over that order's domains", "program": "dft", "known_error": "In our tests of HSE06 on 15 magnetic insulators, beside four in which it gave no value or didn't finish, the electronic permittivity was typically 6% from the measured one, and no crystal's mean error was much over 10%, except in two compounds of Eu, whose values were 20 and 51% too high."}, "notes": ["The indices and the reflectance, at normal incidence, hold well below the gap and above the vibrations, and the polarisability is by Clausius and Mossotti's relation. A single permittivity is a mean over directions, and the single index and the reflectance follow from the mean electronic permittivity. The principal indices are listed lowest first, and the birefringence is their spread.", "Tensors have x along a and y in the plane of a and b, and a Born tensor is that of the atom at its site's listed position, with a row for each direction of the field.", "The structure's stability wasn't tested in HSE06.", "The remaining notes are on the crystal's structure and ground state.", "In our tests on five chlorides and bromides, the gap in r²SCAN with a U was up to 1.5 eV too narrow. We have tested no fluoride, whose gap may be several eV too narrow.", "r²SCAN+U can choose the wrong magnetic order, or give one to a crystal that really has none.", "With a U, an order of the d orbitals can distort a crystal far more than it really does."], "structure": {"cell": {"a": 5.749, "c": 13.852}, "sites": [["Co", "3a", 0, 0, 0], ["Zr", "3b", 0, 0, 0.5], ["F", "18h", 0.165, 0.835, 0.5838]], "relaxed_in": "r²SCAN+U (U = 2.3 eV on Co)", "starting_structure": "a measured one from the Crystallography Open Database"}, "values": {"electronic_permittivity": 2.06, "refractive_index": 1.44, "principal_refractive_indices": [1.433, 1.437, 1.437], "birefringence": 0.004, "reflectance_below_the_gap": 0.032, "electronic_polarisability_Å3_per_formula_unit": 8.24, "electronic_permittivity_tensor": [[2.06, 0, 0], [0, 2.06, 0], [0, 0, 2.05]], "born_charges_e": [{"site": "Co", "mean": 2.5}, {"site": "Zr", "mean": 4.74, "tensor": [[4.75, 0, 0], [0, 4.75, 0], [0, 0, 4.74]]}, {"site": "F", "mean": -1.21, "tensor": [[-1.51, 0.52, -0.71], [0.52, -0.91, 0.41], [-0.73, 0.42, -1.21]]}]}, "ground_state": {"method": "r²SCAN+U", "program": "dft", "energy_above_hull_meV_per_atom": 23, "magnetic_order": "antiferromagnetic"}, "notes_on_the_results": {"notes": ["The remaining notes are on the crystal's structure and ground state.", "The crystal's relaxation began in space group Fm-3m with 8 atoms in the primitive cell, and didn't keep that symmetry."]}, "run_times": {"this_property": ["HSE06 single point (16 atoms, 15 k-points, spin-polarised): 1.9 min on 16 vCPUs (Intel Xeon).", "HSE06 DFPT permittivity and Born charges with their ground state (16 atoms, 15 k-points, spin-polarised): 7.3 min on 32 vCPUs (Intel Xeon).", "Together these used 4.4 vCPU-hours."]}}